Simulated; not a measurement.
{"formula": "LiNbO3", "space_group": "C2/m", "property": "effective masses", "method": {"name": "r²SCAN without spin–orbit coupling or phonons, as the bare bands' conductivity masses, averaged over each edge's carriers at 300 K", "program": "The DFT code and BoltzTraP2 26.3.1"}, "notes": ["A carrier's mass is the harmonic mean over directions.", "The distance to the next band is the least at one k-point, among the states within 0.1 eV of the edge.", "Coordinates of k are in the reciprocal axes of the conventional cell.", "The remaining notes are on the crystal's structure and ground state.", "In a wide-gap oxide of Ti, V, Nb, Ta, Mo or W, the gap in r²SCAN is typically 0 to 15% below the measured edge of absorption, by our tests."], "caution": "Some of these results are doubtful; see the notes after them.", "structure": {"cell": {"a": 5.041, "b": 9.671, "c": 5.055, "beta": 101.52}, "sites": [["Li", "4g", 0, 0.1643, 0], ["Nb", "4h", 0, 0.344, 0.5], ["O", "4i", 0.3027, 0, 0.2977], ["O", "8j", 0.2434, 0.2917, 0.2637]], "relaxed_in": "r²SCAN", "starting_structure": "a calculated one from the Materials Project"}, "values": {"electron_mass_mₑ": 4.5, "electron_masses_by_direction_mₑ": {"along b": 3.3, "at 17° from a": 4.0, "at 17° from the normal to the ab plane": 8.5}, "electron_density_of_states_mass_mₑ": 11, "effective_density_of_conduction_states_at_300_K_per_cm3": 8.9e+20, "conduction_bottom_at": "near k = (0.27, 1, 0.18)", "distance_to_the_next_conduction_band_eV": 0.0, "hole_mass_mₑ": 1.9, "hole_masses_by_direction_mₑ": {"at 17° from c": 0.96, "at 17° from the normal to the bc plane": 2.2, "along b": 11}, "hole_density_of_states_mass_mₑ": 3.8, "effective_density_of_valence_states_at_300_K_per_cm3": 1.9e+20, "valence_top_at": "near k = (0.24, 0, −0.04)", "distance_to_the_next_valence_band_eV": 0.16}, "ground_state": {"method": "r²SCAN", "program": "dft", "energy_above_hull_meV_per_atom": 60, "magnetic_order": "none"}, "notes_on_the_results": {"notes": ["The remaining notes are on the crystal's structure and ground state.", "The crystal lies 60 meV per atom above another structure of this formula, a measured one (COD 2101175) in space group R3c."], "on_the_method": {"known_error": "We have no test on bands as narrow as its electrons', whose masses depend strongly on the functional, and whose real carriers often hop as small polarons, while in our tests the holes' masses of nine semiconductors were 13% off HSE06's."}}, "run_times": {"this_property": ["r²SCAN single point with band energies, 2 runs (10 atoms, 90 k-points): 6 s (bands at 2 k-points) and 10 s (bands at 150 k-points) on 4 vCPUs (AMD EPYC).", "r²SCAN single point with band energies, 4 runs (10 atoms, 90 k-points): from 5 s (bands at 291 k-points) to 6 s (bands at 320 k-points) on 16 vCPUs (AMD EPYC), summing to 22 s.", "BoltzTraP2, band interpolation and Boltzmann transport (10 atoms, 7 bands, 666 irreducible k-points): 15 s on 4 vCPUs (AMD EPYC).", "Together these used 7.9 vCPU-minutes."]}}